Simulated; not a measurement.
{"formula": "Cs2Pb(NO3)2Cl2", "space_group": "I4_1/amd", "property": "effective masses", "method": {"name": "r²SCAN without spin–orbit coupling or phonons, as the bare bands' conductivity masses, averaged over each edge's carriers at 300 K", "program": "The DFT code and BoltzTraP2 26.3.1"}, "notes": ["A carrier's mass is the harmonic mean over directions.", "The distance to the next band is the least at one k-point, among the states within 0.1 eV of the edge.", "Spin–orbit coupling on its heavy atoms can change the masses markedly.", "Values are capped at 50 mₑ. A heavier mass is only rough, and the interpolation's noise can make it far too light.", "Coordinates of k are in the reciprocal axes of the conventional cell.", "The remaining notes are on the crystal's structure and ground state.", "The gap in r²SCAN is typically 20 to 30% too narrow, by our tests.", "With spin–orbit coupling a gap in r²SCAN is usually too narrow, so it needn't be nearer the real one than the gap without."], "caution": "Some of these results are doubtful; see the notes after them.", "values": {"electron_mass_mₑ": 3.5, "electron_masses_by_direction_mₑ": {"in the ab plane": 2.3, "along c": "over 50"}, "electron_density_of_states_mass_mₑ": 9.5, "effective_density_of_conduction_states_at_300_K_per_cm3": 7.4e+20, "conduction_bottom_at": "near k = (0.43, 0.03, 0.17)", "distance_to_the_next_conduction_band_eV": 0.0, "hole_mass_mₑ": 0.41, "hole_masses_by_direction_mₑ": {"in the ab plane": 0.28, "along c": "over 50"}, "hole_density_of_states_mass_mₑ": 1.3, "effective_density_of_valence_states_at_300_K_per_cm3": 3.5e+19, "valence_top_at": "zone-boundary point k = (0.5, 0.5, 0.5)", "distance_to_the_next_valence_band_eV": 0.0}, "structure": {"origin_choice": 2, "cell": {"a": 5.714, "c": 32.814}, "sites": [["Cs", "8e", 0, 0.25, 0.3019], ["Pb", "4a", 0, 0.75, 0.125], ["N", "8e", 0, 0.25, 0.7778], ["Cl", "8e", 0, 0.25, 0.1153], ["O", "8e", 0, 0.25, 0.0099], ["O", "16h", 0, 0.0598, 0.7974]], "relaxed_in": "r²SCAN", "starting_structure": "a measured one from the Crystallography Open Database"}, "ground_state": {"method": "r²SCAN", "program": "dft", "energy_above_hull_meV_per_atom": 0, "magnetic_order": "none"}, "notes_on_the_results": {"notes": ["Electrons, whose edge lies at a point near k = (0.43, 0.03, 0.17): 2.32 mₑ in the ab plane and 600 along c, with a harmonic mean of 3.48. Their density-of-states mass, with all bands and valleys, is 9.54 mₑ. At the edge's own wavevector, the next band lies 0.07 eV higher. Among the states within 0.1 eV of the edge, that vertical distance falls to zero.", "Holes, whose edge lies at the zone-boundary point k = (0.5, 0.5, 0.5): 0.28 mₑ in the ab plane and 19000 along c, with a harmonic mean of 0.41. Their density-of-states mass, with all bands and valleys, is 1.25 mₑ. Two bands meet at the edge.", "HSE06 puts the conduction bottom at zone-boundary point k = (0.5, 0.5, 0.5), so the electrons' masses may differ from these."], "on_the_method": {"known_error": "We have no test on bands as narrow as its electrons', whose masses depend strongly on the functional, and whose real carriers often hop as small polarons."}}, "run_times": {"this_property": ["r²SCAN single point with band energies, 6 runs (26 atoms, 25 k-points): from 10 s (bands at 18 k-points) to 44 s (bands at 320 k-points) on 16 vCPUs (AMD EPYC), summing to 3.0 min.", "r²SCAN single point with band energies (26 atoms, 25 k-points, bands at 2 k-points): 12 s on 4 vCPUs (AMD EPYC).", "BoltzTraP2, band interpolation and Boltzmann transport (26 atoms, 6 bands, 584 irreducible k-points): 9 s on 4 vCPUs (AMD EPYC).", "Together these used 50 vCPU-minutes."]}}